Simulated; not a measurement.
{"formula": "MgCdTe2", "space_group": "R3m", "property": "refractive index and optical absorption", "method": {"name": "r²SCAN with spin–orbit coupling, by independent particles, with the shift that would give HSE06's gap without the coupling, and without excitons, local fields or phonons", "program": "dft", "known_error": "In our tests it missed 15 measured gaps of compounds of Tl, Pb or Bi by 0.4 eV on average, mostly too low, and eight refractive indices were 4% too high."}, "notes": ["Each transition is smeared by 0.1 eV, which limits how well an onset is placed.", "The onsets share the error of HSE06's gap. In our tests on 150 semiconductors to which it gave 1 to 4 eV, HSE06 missed the measured gap by 0.3 eV on average, and was up to about 1 eV too narrow in ionic ones.", "The remaining notes are on the crystal's structure and ground state.", "The gap in r²SCAN+rVV10 is typically 20 to 30% too narrow, by our tests.", "With spin–orbit coupling a gap in r²SCAN+rVV10 is usually too narrow, so it needn't be nearer the real one than the gap without."], "caution": "Some of these results are doubtful; see the notes after them.", "structure": {"cell": {"a": 4.585, "c": 22.402}, "sites": [["Mg", "3a", 0, 0, 0], ["Cd", "3a", 0, 0, 0.4986], ["Te", "3a", 0, 0, 0.3725], ["Te", "3a", 0, 0, 0.8756]], "relaxed_in": "r²SCAN+rVV10", "starting_structure": "a calculated one from the Alexandria database"}, "values": {"refractive_index_at_long_wavelengths": 2.46, "electronic_permittivity": 6.05, "refractive_index_at_589_nm": 2.76, "refractive_index_at_589_nm_by_polarisation": {"across c": 2.78, "along c": 2.73}, "birefringence_at_long_wavelengths": 0.008, "birefringence_at_589_nm": 0.052, "abbe_number": null, "onset_of_direct_absorption_at_1_per_μm_eV": 2.08, "onset_above_band_gap_eV": 0.12, "onset_of_direct_absorption_at_10_per_μm_eV": 3.22, "direct_absorption_at_589_nm_per_μm": 1.2, "efficiency_of_an_ideal_solar_cell_0.5_μm_thick_by_direct_absorption_percent": 20.4}, "ground_state": {"method": "r²SCAN+rVV10", "program": "dft", "energy_above_hull_meV_per_atom": 2, "magnetic_order": "none"}, "notes_on_the_results": {"notes": ["Every transition is moved up by 0.33 eV, which without the coupling would make the least direct gap 2.22 eV, as in HSE06. The coupling narrows r²SCAN's least direct gap by 0.26 eV, to 1.63 eV, which the shift makes 1.96 eV. It narrows r²SCAN's band gap by 0.26 eV, and the same change turns the 2.22 eV in HSE06 into 1.96 eV.", "Some polarisation reaches 1 per μm at 2.05 eV, and at 2.14 eV all of them do, a spread of 0.09 eV. By axis, it is first reached at 2.05 eV across c and 2.14 eV along c.", "Up to 9 eV, the mean ε₂, smoothed, has peaks of 12 at 5.3 eV and 9.2 at 6.4 eV.", "Light of 589 nm lies above the direct gap, so the index there is the real part of a complex one, which we haven't tested and which can change fast with the wavelength. The mean index rises by 0.1672 from 656 to 486 nm, for an Abbe number of 10.6, which doesn't count, since the crystal absorbs at or near those wavelengths.", "Sunlight (AM1.5G) offers 15.5 mA/cm² above the band gap of 1.96 eV, of which a film 500 nm thick on a mirror, with no reflection at its front, absorbs 13.4. With only the radiative loss of a perfect absorber with that gap, a film's efficiency would be 20.4%.", "Without the coupling, by the same functional and shift, absorption would reach 1 per μm at 2.27 eV, which is 0.05 eV above its band gap of 2.22 eV; the spread between polarisations would be 0.14 eV; the index at 589 nm would be 2.71; a film's efficiency would be 16.6%."]}, "run_times": {"this_property": ["r²SCAN single point, 2 runs (4 atoms): 5 s (64 k-points) and 10 s (256 k-points) on 4 vCPUs (Intel Xeon).", "r²SCAN single point with band energies, 2 runs (4 atoms, 64 k-points): 3 s (bands at 3 k-points) and 18 s (bands at 68 k-points) on 4 vCPUs.", "HSE06 single point (4 atoms, 64 k-points): 11 s on 16 vCPUs (AMD EPYC).", "r²SCAN+SOC single point with band energies (4 atoms, 64 k-points, with a search for the band edges): 16 s on 16 vCPUs (AMD EPYC).", "r²SCAN+SOC single point with independent-particle optics (4 atoms, 196 k-points, 5,292-point k-mesh for the optics, 48 empty bands): 5.1 min on 16 vCPUs (AMD EPYC).", "r²SCAN single point with independent-particle optics (4 atoms, 196 k-points, 5,292-point k-mesh for the optics, 24 empty bands): 42 s on 16 vCPUs (AMD EPYC).", "r²SCAN single point with independent-particle optics (4 atoms, 108 k-points, 24 empty bands): 58 s on 4 vCPUs (AMD EPYC).", "Together these used 1.8 vCPU-hours."]}}